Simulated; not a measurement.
{"formula": "TiZn3", "space_group": "Pm-3m", "property": "orbital make-up of the electronic states", "method": {"name": "r²SCAN, with Löwdin's projections of the states", "program": "our DFT code", "known_error": "In our tests on 61 crystals, our DFT code and VASP agreed within 0.05 eV on a centre and 1 point on a share nine times in ten, but another choice of orbitals often changes a share by 10 to 60% of itself, and typically moves a centre by 0.1 eV, or by 0.3 for an early metal's d and 0.7 for a metal's p."}, "notes": ["Our DFT code projects the states on free atoms' orbitals, made orthogonal by Löwdin's method, and our own script averages over energy, so counts and shares are approximate.", "A shell's centre is the mean energy of the middle 80% of its filled states, over all its element's atoms, and its marks are the means around their 10% and 90% points. Its count includes its share of the bonds, so a formally empty shell has one too.", "In our tests against measurement (in arXiv:1505.05245 and arXiv:2007.11150), r²SCAN put the d states of Zn and Cd 1.6 to 3.2 eV too high.", "Energies are from the Fermi level, and states are counted down to −17 eV. A shell may have gaps between its marks, so its centre is a mean and needn't be a level. Weight in a distant band can pull a mark far out, and the centre too.", "Densities of states are of both spins, and are converged to about 5%, except beside narrow peaks and in dips. Those at the Fermi level are averaged over about 0.1 eV, so beside a steep edge they take in its tail.", "The rest of the states lies in shells that aren't named, such as most elements' outer s, or in no orbital, as between the atoms. Most metals' empty p shells aren't projected on, so their neighbours' counts and shares take in part of that weight."], "caution": "The crystal's structure or ground state is in some doubt; see the notes after the results.", "structure": {"cell": {"a": 3.878}, "sites": [["Ti", "1a", 0, 0, 0], ["Zn", "3c", 0, 0.5, 0.5]], "relaxed_in": "r²SCAN", "starting_structure": "a measured one from the Crystallography Open Database"}, "values": {"filled_shells": {"Ti 3d": {"electrons_per_atom": 3.5, "centre_eV": -1.39, "lower_mark_eV": -5.0, "upper_mark_eV": -0.3}, "Zn 3d": {"electrons_per_atom": 10.0, "centre_eV": -7.39, "lower_mark_eV": -7.9, "upper_mark_eV": -6.9}}, "states_at_the_fermi_level_per_eV_per_atom": 0.62, "mean_states_per_eV_per_atom_in_ranges_from_the_fermi_level": {"−1.5 to 0 eV": 0.59, "−0.3 to 0 eV": 0.4, "0 to 0.3 eV": 0.72, "0 to 1.5 eV": 0.42}, "shares_at_the_fermi_level_percent": {"Ti 3d": 69, "Zn 3d": 2, "the rest": 29}, "states_at_the_fermi_level_per_eV_per_atom_of_its_element": {"Ti 3d": 1.72, "Zn 3d": 0.015}}, "ground_state": {"method": "r²SCAN", "program": "our DFT code", "energy_above_hull_meV_per_atom": 1, "magnetic_order": "antiferromagnetic"}, "notes_on_the_results": {"notes": ["Within 1.5 eV of the Fermi level the density of states, per eV and atom and averaged over about 0.1 eV, is highest (1.00) at −0.75 eV. It stays above half of that from −1.48 to −0.48 eV. Within 1.5 eV of the Fermi level it is lowest (0.23) at +1.20 eV.", "The remaining notes are on the crystal's structure and ground state.", "Only some starts reach its moments, and DFT often gives such a metal moments that the real one lacks, so this one's may not be real."]}, "run_times": {"this_property": ["Our DFT code, r²SCAN single point with density of states (8 atoms, 8×8×8 k-mesh, 15×15×15 k-mesh for the density of states, spin-polarised): 9 s on 16 vCPUs (Intel Xeon)."]}}